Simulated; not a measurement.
{"formula": "ZnSiSb2", "space_group": "I-42d", "property": "point defect", "of": {"defect": "Si vacancy"}, "method": {"name": "HSE06 supercell at one k-point, with the atoms held where r²SCAN+rVV10 left them after a search in PBEsol, and corrected for its size", "program": "VASP 6.6.1, with our DFT code for the band gap and the permittivities, and pydefect 0.10.1 for the correction"}, "notes": ["Charges from +2 to −4 were calculated, in a supercell of 48 atoms whose images lie 11.2 Å apart. There, at one mean-value k-point, away from Γ, VASP relaxed 40 defect structures with PBEsol, and then, with r²SCAN+rVV10, the best at each charge that the defect held. A relaxation stops, often at its first step in the second functional, once it is predicted to gain under 4 meV more in the first or 8 meV in the second, and that gain is counted. One that runs out of steps may have up to 50 meV left. The size correction (after Kumagai and Oba) uses a static permittivity of 14.8 to 15.1 by axis.", "At a charge of −2 or above, the vacancy's holes can bond the anions around it in many ways. So further starting structures brought those anions together, or moved one towards the empty site. The most promising new structures, if any, were also relaxed in r²SCAN+rVV10, and count where it finds them clearly lower. A still lower one isn't ruled out.", "The remaining notes are on the crystal's structure and ground state.", "Without spin–orbit coupling, a narrow gap in r²SCAN+rVV10 of a compound of Sb, Te, Hg or Tl can be too wide as well as too narrow.", "With spin–orbit coupling a gap in r²SCAN+rVV10 is usually too narrow, so it needn't be nearer the real one than the gap without."], "caution": "Some of these results are doubtful; see the notes after them.", "structure": {"cell": {"a": 6.038, "c": 11.898}, "sites": [["Zn", "4a", 0, 0, 0], ["Si", "4b", 0, 0, 0.5], ["Sb", "8d", 0.2541, 0.25, 0.125]], "relaxed_in": "r²SCAN+rVV10", "starting_structure": "a calculated one from the Alexandria database"}, "values": {"host_band_gap_eV": 1.18, "stable_charges": null, "transition_levels": [{"charges": "0/-2", "above_valence_band_eV": null, "below_conduction_band_eV": null}, {"charges": "-2/-3", "above_valence_band_eV": null, "below_conduction_band_eV": null}]}, "ground_state": {"method": "r²SCAN+rVV10", "program": "our DFT code", "energy_above_hull_meV_per_atom": 40, "magnetic_order": "none"}, "notes_on_the_results": {"notes": ["VASP then ran HSE06 on six of the defect's structures and on the perfect cell, with the atoms held. Those are the states that were stable in r²SCAN or might become so, and the hybrid hasn't tested any other charge. The valence-band top is the perfect cell's highest level, moved by r²SCAN's step from its k-point to the true top, and the gap of 1.2 eV is HSE06's by our DFT code. These values leave out spin–orbit coupling, which narrows the ground state's gap by 0.19 eV.", "A carrier is widely spread in the hybrid. In so small a cell its exchange with itself and the size correction then make its level too deep, so that isn't settled.", "As the Fermi level rises through the gap, the defect's charge seems to go from 0 to −2, then −3. (0/−2) isn't settled, and came out 0.72 eV above the valence-band top and 0.45 eV below the conduction-band bottom. It takes more than one electron at once, but there the charge −1 lies 0.06 eV higher, so near that a negative U isn't shown. (−2/−3) isn't settled, and came out 0.79 eV above the valence-band top and 0.38 eV below the conduction-band bottom. No positive state was found to be stable in the gap (though the crossing (+1/0) lies only 0.06 eV inside the valence band).", "Counting from the valence-band top, the study from r²SCAN+rVV10's energies, in the same gap, has (0/−3) at 0.54 eV.", "At a charge of −3, with one unpaired electron and 51% of the atoms' spin on two Sb, its 4 nearest Sb (at first 2.59 Å away) move about 0.35 Å inwards. At a charge of −2, with two unpaired electrons and 49% of the atoms' spin on three Sb, its 4 nearest Sb (at first 2.59 Å away) move about 0.35 Å inwards. At a charge of 0, one Sb atom nearby moves 2.0 Å, into the empty site, and then has 3 Sb at 2.88 Å and 1 Si at 3.43 Å.", "At a charge of −2 a carrier has a wide orbital, which in so small a cell gains up to 0.10 eV too much by exchange with itself, so it may be bound that much less.", "Each charge's spin was chosen at a k-point that splits degenerate levels, and in PBEsol unless another came close there, so a higher one may be the true one. At a charge of 0 it has in effect become Sb on Si's site beside a vacancy of Sb. No barrier to that change was calculated, so a plain vacancy may persist, with other levels. Only the nearest neighbours are listed, so longer bonds may be left out.", "The closed shell at a charge of −4 didn't come out stable, but may be, since in r²SCAN the size correction and the valence-band top's move to HSE06's come to over two thirds of its level's height.", "The study in r²SCAN has these doubts, which the hybrid hasn't tested. With the Fermi level at the conduction-band bottom, Zn on Si's site and a distant vacancy of Zn together cost 1.6 eV less, so there this vacancy may turn into such a pair."], "on_the_method": {"known_error": "This sort of defect wasn't checked systematically, but donors' levels deeper than 0.1 eV were 0.3 eV from measured ones on average, and anion vacancies' 0.5 eV."}}, "run_times": {"this_property": ["Our DFT code, r²SCAN single point, 2 runs (8 atoms): 7 s (75 k-points) and 12 s (200 k-points) on 4 vCPUs (AMD EPYC).", "Our DFT code, r²SCAN single point with band energies, 2 runs (8 atoms, 5×5×5 k-mesh): 12 s (bands at 24 k-points) and 17 s (bands at 70 k-points) on 4 vCPUs (AMD EPYC).", "Our DFT code, HSE06 single point with band energies (8 atoms, 75 k-points, bands at 5 k-points): 73 s on 16 vCPUs (Intel Xeon).", "Our DFT code, r²SCAN single point with band energies (8 atoms, 5×5×5 k-mesh, bands at 4 k-points): 13 s on 4 vCPUs (Intel Xeon).", "Our DFT code, r²SCAN DFPT Γ-point phonons, permittivity and Born charges with their ground state (8 atoms, 5×5×5 k-mesh, 9×9×9 k-mesh for the density and further k-points of its own for the field's response): 2.8 min on 16 vCPUs (Intel Xeon).", "pydefect, finite-size charge corrections, 43 runs: 1 to 3 s each on 4 vCPUs, summing to 1.7 min.", "Its runs, timed or not, include those on the perfect crystal, and the semilocal search for the defect's structures."]}}